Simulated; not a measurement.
{"formula": "SrGaO(BO3)", "space_group": "Pccn", "property": "core-level binding energy in X-ray photoemission", "of": {"line": "Ga 2p3/2"}, "method": {"name": "HSE06 without the valence electrons' spin–orbit coupling, with a core electron taken out of one atom in a supercell of 112 atoms, and the valence electrons relaxed (ΔSCF)", "program": "dft", "known_error": "In our tests without moments, this calculation in HSE06 put 15 measured lines of elements past Ti too low by 0.4 to 2.8 eV, so only differences between one element's crystals should be set against measurements."}, "notes": ["The hole leaves the supercell charged. The DFT code adds 0.60 eV for its periodic images, with the electrons' permittivity of 2.6 to 2.8 that it gives in r²SCAN.", "Counted from the valence band's top, an energy tells as much of that top as of the atom's charge, and a spectrum that is counted from the Fermi level would lie higher.", "The energies are the calculation's own, with no measured line to set their scale. In the supercell, the DFT code's search for a lower state of the electrons was off. Satellites, vibrations and surfaces are left out.", "The remaining notes are on the crystal's structure and ground state.", "The gap in r²SCAN is typically 20 to 30% too narrow, by our tests."], "structure": {"cell": {"a": 8.943, "b": 15.324, "c": 5.809}, "sites": [["Sr", "8e", 0.1171, 0.1489, 0.1121], ["Ga", "8e", 0.2387, 0.5512, 0.1292], ["B", "8e", 0.019, 0.6437, 0.8671], ["O", "8e", 0.0708, 0.6177, 0.0818], ["O", "8e", 0.0969, 0.6236, 0.6676], ["O", "8e", 0.1113, 0.1893, 0.6484], ["O", "8e", 0.2259, 0.0196, 0.8812]], "relaxed_in": "r²SCAN", "starting_structure": "a measured one from the Crystallography Open Database"}, "values": {"binding_energy_from_the_valence_band_top_eV": 1111.97, "counted_from": "the valence band's top"}, "ground_state": {"method": "r²SCAN", "program": "dft", "energy_above_hull_meV_per_atom": 0, "magnetic_order": "none"}, "notes_on_the_results": {"notes": ["The same calculation in plain r²SCAN gives 1118.17 eV. Part of that difference is the core's own, and alike in all of the element's crystals."]}, "run_times": {"this_property": ["HSE06 single point (56 atoms, 8 k-points): 96 s on 16 vCPUs (Intel Xeon).", "r²SCAN DFPT permittivity and Born charges with their ground state (56 atoms, 12 k-points, further k-points of its own for the field's response): 64 s on 16 vCPUs (AMD EPYC).", "pydefect, image-charge correction: 2 s on 4 vCPUs (AMD EPYC).", "HSE06 ΔSCF core-level binding energy from a ground state and a spin-polarised core-hole run (112 atoms, 4 k-points): 39 min on 32 vCPUs (Intel Xeon).", "r²SCAN single point (56 atoms, 8 k-points): 39 s on 4 vCPUs (Intel Xeon).", "r²SCAN ΔSCF core-level binding energy from a ground state and a spin-polarised core-hole run (112 atoms, 4 k-points): 2.8 min on 16 vCPUs (Intel Xeon).", "Together these used 22 vCPU-hours."]}}